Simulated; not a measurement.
{"formula": "Sc4Ir7Si6", "space_group": "Im-3m", "property": "surface energy and work function", "of": {"face": "(1 1 0)", "terminations": ["Sc2IrSi2, with 2 Ir at 1.42 Å beneath it as cut", "2 Ir, with 2 Si at 0.39 Å beneath it as cut"]}, "method": {"name": "r²SCAN on a slab", "program": "dft", "known_error": "In our r²SCAN tests, work functions were 0.2 eV too low on average and up to 0.7 (37 faces of 16 crystals), and five elements' mean surface energies within 21% of measurement; compounds' are untested."}, "notes": ["The surface stress is rough: in our test on one face of a metal, it went from 0.8 to 1.9 N/m with the mesh and the thickness.", "The cut breaks 13.2 Ir–Si (2.48 to 2.55 Å), 13.2 Sc–Ir (2.84 Å), 13.2 Sc–Si (2.89 Å) and 4.4 Ir–Ir (2.84 Å) bonds per nm², for the two new faces together.", "The slab's two sides differ, so its energy and stress are their means, and any pair of numbers is in the order of the terminations.", "The slab is bare and stoichiometric. A learned potential (PET-OMat) chose its cut and starting positions, from which r²SCAN relaxed it, with its middle held. A reconstruction may have been missed, and no other thickness was tried.", "The values leave out spin–orbit coupling."], "structure": {"cell": {"a": 8.023}, "sites": [["Sc", "8c", 0.25, 0.25, 0.25], ["Ir", "2a", 0, 0, 0], ["Ir", "12d", 0.25, 0, 0.5], ["Si", "12e", 0.3181, 0, 0]], "relaxed_in": "r²SCAN", "starting_structure": "a calculated one from the Materials Project", "slab": {"atoms": 34, "thickness_A": 11.3, "surface_cell": {"a": 6.95, "b": 6.95, "gamma": 109.5}}}, "values": {"mean_surface_energy_J_per_m2": 2.19, "work_function_eV": [3.66, 4.88], "mean_tensile_surface_stress_averaged_over_directions_N_per_m": 0.7, "outer_atoms_move_out_from_slab_middle_A": [{"Sc": -0.12, "Ir": -0.35, "Si": -0.09}, {"Ir": -0.18}]}, "ground_state": {"method": "r²SCAN", "program": "dft", "energy_above_hull_meV_per_atom": 0, "magnetic_order": "none"}, "run_times": {"this_property": ["The learned potential PET-OMat, first guess at the structure, which DFT may not use (17 atoms): 9 s on 4 vCPUs (Intel Xeon).", "The learned potential PET-OMat, screening and relaxations of candidate slabs, 4 runs (at most 112 atoms): from 68 s (1 face) to 7.9 min (8 faces) on 16 vCPUs, summing to 13 min.", "r²SCAN relaxation in a fixed cell, 4 runs (cell with vacuum): from 40 s (51 atoms, 25 k-points, 5 steps) to 3.6 min (68 atoms, 24 k-points, 7 steps) on 16 vCPUs (AMD EPYC), summing to 8.0 min.", "r²SCAN single point, 7 runs: from 31 s (17 atoms, 800 k-points) to 2.1 min (68 atoms, 40 k-points, cell with vacuum) on 16 vCPUs (AMD EPYC), summing to 7.2 min.", "Together these used 7.5 vCPU-hours.", "These runs were for 4 cuts of its faces together."]}}